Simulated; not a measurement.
{"formula": "LiPbBiCl6", "space_group": "P-31c", "property": "spin–orbit splittings at the band edges", "method": {"name": "r²SCAN with spin–orbit coupling", "program": "dft", "known_error": "In our tests on 11 semiconductors with no atom heavier than tellurium, r²SCAN's split-off energies were typically 5% under the measured ones (in Carrier and Wei, arXiv:cond-mat/0403409), while its gaps are usually too narrow, and its spin splittings have had only one test against measurement (Sakano et al., arXiv:1205.3005)."}, "notes": ["The bands, and so the gap, were made self-consistent with spin–orbit coupling, with no atom moved.", "The crystal has an inversion, which with time reversal keeps every level twofold, so no band's spins are split.", "The remaining notes are on the crystal's structure and ground state.", "Without spin–orbit coupling, the gap in r²SCAN+rVV10 of a compound of Pb, Bi or Po can be far wider than the real one, as it is in PbTe and Bi₂Te₃.", "With spin–orbit coupling a gap in r²SCAN+rVV10 is usually too narrow, so it needn't be nearer the real one than the gap without."], "values": {"r²SCAN_gap_without_the_coupling_eV": 3.47, "r²SCAN_gap_with_the_coupling_eV": 2.28, "valence_top_at": "Γ", "conduction_bottom_at": "Γ", "valence_spin_splitting_meV": 0, "valence_spin_splitting_coefficient_α_eV_Å": 0, "conduction_spin_splitting_meV": 0, "conduction_spin_splitting_coefficient_α_eV_Å": 0}, "structure": {"cell": {"a": 6.731, "c": 12.445}, "sites": [["Li", "2c", "1/3", "2/3", 0.25], ["Pb", "2b", 0, 0, 0], ["Bi", "2d", "2/3", "1/3", 0.25], ["Cl", "12i", 0.0174, 0.3645, 0.1298]], "relaxed_in": "r²SCAN+rVV10", "starting_structure": "a calculated one from the Alexandria database"}, "ground_state": {"method": "r²SCAN+rVV10", "program": "dft", "energy_above_hull_meV_per_atom": 25, "magnetic_order": "none"}, "notes_on_the_results": {"notes": ["Without the coupling, the conduction edge at Γ has three levels within 49 meV. With it, the second pair of levels there lies 711 meV higher than the first, and the third 998 meV higher. The closest fit to one threefold level has a split-off energy of 854 meV. That doesn't count as a value, since the fit misses one of the levels by 128 meV.", "Without the coupling, the valence edge isn't a threefold level that lies clear of the other bands, so it gets no split-off energy."]}, "run_times": {"this_property": ["r²SCAN single point, 2 runs (18 atoms): 14 s (32 k-points) and 18 s (108 k-points) on 4 vCPUs (Intel Xeon).", "r²SCAN single point with band energies, 2 runs (18 atoms, 32 k-points): 4 s (bands at 24 k-points) and 4 s (bands at 22 k-points) on 16 vCPUs (AMD EPYC).", "r²SCAN single point with band energies (18 atoms, 32 k-points, bands at 12 k-points): 18 s on 4 vCPUs (Intel Xeon).", "r²SCAN+SOC single point with band energies (18 atoms, 32 k-points, with a search for the band edges over many further k-points): 8 s on 16 vCPUs (AMD EPYC).", "Together these used 7.6 vCPU-minutes."]}}